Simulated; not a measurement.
{"formula": "Sr6Sn2Ge", "space_group": "P-62m", "property": "electric field gradients and quadrupole couplings", "method": {"name": "r²SCAN", "program": "dft", "known_error": "In our tests on 74 crystals, 83 quadrupole couplings of various elements lay typically 10% from the measured ones, and within 25% four times in five, though small ones can be far off."}, "notes": ["The gradients are for atoms at rest. Vzz is the tensor's principal value of largest size. A coupling is the size of eQVzz/h, for the isotope's tabulated quadrupole moment Q (Stone, IAEA, INDC(NDS)-0833, 2021). A site's number counts its element's sites in the structure's order.", "Spin–orbit coupling is left out, which can move the gradients at and beside Sn. In our tests it moved some heavy elements' by next to nothing, and Bi's in Bi₂Se₃ by over half."], "caution": "Some of these results are doubtful; see the notes after them.", "structure": {"cell": {"a": 8.745, "c": 5.015}, "sites": [["Sr", "3f", 0.249, 0, 0], ["Sr", "3g", 0.5862, 0, 0.5], ["Sn", "2c", "1/3", "2/3", 0], ["Ge", "1b", 0, 0, 0.5]], "relaxed_in": "r²SCAN", "starting_structure": "a calculated one from the Alexandria database"}, "values": {"sites": {"Sr1": {"Vzz_1e21_V_per_m2": -2.43, "asymmetry": 0.43, "isotope": "87Sr", "quadrupole_coupling_size_MHz": 17.9, "highest_NQR_line_MHz": 2.95}, "Sr2": {"Vzz_1e21_V_per_m2": 6.44, "asymmetry": 0.17, "isotope": "87Sr", "quadrupole_coupling_size_MHz": 47.5, "highest_NQR_line_MHz": 7.89}, "Sn": {"Vzz_1e21_V_per_m2": 3.72, "asymmetry": 0.0}, "Ge": {"Vzz_1e21_V_per_m2": -7.04, "asymmetry": 0.0, "Vzz_axis": "along c", "isotope": "73Ge", "quadrupole_coupling_size_MHz": 33.4, "highest_NQR_line_MHz": 5.56}}}, "ground_state": {"method": "r²SCAN", "program": "dft", "energy_above_hull_meV_per_atom": 39, "magnetic_order": "none"}, "notes_on_the_results": {"notes": ["By Löwdin's projections, Ge's p orbital along the axis of Vzz holds 1.19 electrons, and the two across it 1.11 each on average. These counts move charge from anions to cations, so they compare only between sites with like neighbours, and to about 0.03 electron. In our tests an imbalance of under 0.2 electron followed the gradient poorly.", "At Sr1, Sr2 and Sn, a coarser mesh of k-points may change the gradient by up to a quarter, or by 0.04 × 10²¹ V/m² where it is small.", "The remaining notes are on the crystal's structure and ground state.", "The ground state's bands, in r²SCAN, touch or overlap only slightly, and that functional can close a real gap."]}, "run_times": {"this_property": ["r²SCAN single point with electric field gradients, 2 runs (9 atoms): 17 s (832 k-points) and 23 s (1,600 k-points) on 16 vCPUs (AMD EPYC).", "r²SCAN single point (9 atoms, 360 k-points): 43 s on 4 vCPUs (AMD EPYC).", "Together these used 14 vCPU-minutes."]}}